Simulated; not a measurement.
{"formula": "NiMo6Se8", "space_group": "P1", "property": "Bader charges", "method": {"name": "r²SCAN, with Bader's analysis of the density", "program": "our DFT code", "known_error": "In our tests on over 100 crystals, our DFT code's and VASP's mean charges of an element differed by 0.01 e in the median, and by about 0.3 e at most, in perchlorates, where our DFT code's match a calculation with all the electrons."}, "notes": ["Sites are numbered by element in the order of the structure's list, and are given only where an element's atoms differ by 0.05 e or more.", "A Bader charge is not an oxidation state: in a salt it's usually smaller, and in an alloy it also counts how the atoms share the space.", "Our own script averages the atoms' charges, and gives any maximum of the density on a bond between two like atoms of a non-metal or metalloid to those atoms.", "Electrons between the atoms, as in an electride, count as an atom's unless the density has a maximum there."], "caution": "The crystal's structure or ground state is in some doubt; see the notes after the results.", "structure": {"cell": {"a": 6.771, "b": 6.803, "c": 6.812, "alpha": 88.69, "beta": 89.92, "gamma": 86.05}, "sites": [["Ni", "1a", 0, 0, 0], ["Mo", "1a", 0.0657, 0.9471, 0.3631], ["Mo", "1a", 0.2461, 0.2513, 0.492], ["Mo", "1a", 0.2897, 0.9123, 0.6979], ["Mo", "1a", 0.376, 0.0767, 0.1605], ["Mo", "1a", 0.4204, 0.73, 0.3867], ["Mo", "1a", 0.5957, 0.0433, 0.5088], ["Se", "1a", 0.0544, 0.2899, 0.1598], ["Se", "1a", 0.1039, 0.6249, 0.5591], ["Se", "1a", 0.238, 0.7462, 0.0552], ["Se", "1a", 0.452, 0.2315, 0.8041], ["Se", "1a", 0.5623, 0.3625, 0.3029], ["Se", "1a", 0.6223, 0.7169, 0.698], ["Se", "1a", 0.7203, 0.8812, 0.1814], ["Se", "1a", 0.944, 0.1249, 0.6766]], "relaxed_in": "r²SCAN", "starting_structure": "a calculated one from the Alexandria database"}, "values": {"mean_charges_e": {"Ni": 0.27, "Mo": 0.84, "Se": -0.66}, "charges_of_unlike_sites_e": {"Se1": -0.55, "Se2": -0.7, "Se3": -0.63, "Se4": -0.68, "Se5": -0.72, "Se6": -0.58, "Se7": -0.73, "Se8": -0.7}, "mean_basin_volumes_Å3": {"Ni": 12.7, "Mo": 14.0, "Se": 27.0}}, "ground_state": {"method": "r²SCAN", "program": "our DFT code", "energy_above_hull_meV_per_atom": 36, "magnetic_order": "none"}, "notes_on_the_results": {"notes": ["The remaining notes are on the crystal's structure and ground state.", "The ground state's bands, in r²SCAN, touch or overlap only slightly, and that functional can close a real gap."]}, "run_times": {"this_property": ["Our DFT code, r²SCAN single point with Bader charges (15 atoms, 288 k-points): 84 s on 16 vCPUs (AMD EPYC)."]}}